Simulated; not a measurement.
{"formula": "Cs2Pt(CN)4Br2", "space_group": "C2/c", "property": "band gap", "method": {"name": "HSE06, without phonons or spin–orbit coupling, but for the values that name the coupling", "program": "dft", "known_error": "In our tests on nine compounds of Pd, Pt or Ir without moments, none an oxide, fluoride or chloride, HSE06 missed the measured gap by 0.3 eV on average, either way."}, "notes": ["The change that spin–orbit coupling makes to the gap is from HSE06 made self-consistent with it.", "Coordinates of k are in the reciprocal axes of the conventional cell."], "structure": {"cell": {"a": 18.76, "b": 7.182, "c": 12.767, "beta": 132.6}, "sites": [["Cs", "8f", 0.1859, 0.4918, 0.0389], ["Pt", "4a", 0, 0, 0], ["C", "8f", 0.0643, 0.1699, 0.6673], ["C", "8f", 0.1182, 0.0196, 0.5274], ["N", "8f", 0.1046, 0.2676, 0.7649], ["N", "8f", 0.1875, 0.0363, 0.5458], ["Br", "8f", 0.0707, 0.2779, 0.1615]], "relaxed_in": "r²SCAN", "starting_structure": "a calculated one from the Open Quantum Materials Database"}, "values": {"band_gap_eV": 3.52, "gap_type": "indirect", "valence_top_at": "zone-boundary point k = (0.5, 0.5, 0)", "conduction_bottom_at": "Γ", "least_direct_gap_eV": 3.64, "least_direct_gap_at": "Γ", "band_gap_with_spin_orbit_eV": 3.41, "least_direct_gap_with_spin_orbit_eV": 3.55}, "ground_state": {"method": "r²SCAN", "program": "dft", "energy_above_hull_meV_per_atom": 331, "band_gap_eV": 2.57, "band_gap_with_spin_orbit_eV": 2.46, "magnetic_order": "none"}, "run_times": {"this_property": ["HSE06 single point with band energies (26 atoms, 24 k-points, bands at 3 k-points): 73 s on 32 vCPUs (Intel Xeon).", "HSE06 single point with band energies (26 atoms, 12 k-points, bands at 1 k-point): 13 s on 16 vCPUs (AMD EPYC).", "HSE06+SOC single point with band energies (26 atoms, 12 k-points, bands at 1 k-point): 2.5 min on 32 vCPUs (Intel Xeon).", "Together these used 2.0 vCPU-hours."]}}